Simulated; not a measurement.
{"material": "amorphous Zr₀.₉Sc₀.₁O₁.₉₅ on GaN", "family": "amorphous insulators on GaN and silicon carbide", "design": {"channel": "GaN", "host": "Zr", "guest": "Sc", "share": 0.1, "nitrogen": 0}, "what": "one periodic stack of amorphous Zr₀.₉Sc₀.₁O₁.₉₅ and GaN(0001), with two interfaces", "formula": "Ga120Sc4Zr32H18N120O79", "method": "Quenched from the melt with the learned potential PET-MAD, and partly relaxed in r²SCAN with the channel's inner planes held. The barriers use this stack's line-up, HSE06 edges for the channel, and dielectric-dependent PBE0 edges for the vibrating glass. The channel is two mirrored halves, whose backs are capped with hydrogen and face each other across a gap.", "check_against_measurements": {"summary": "Barriers for holes were compared with 18 photoemission values from three groups, mostly of simple oxides on GaN. A change of insulator within one group's values was 0.63 eV off, against 1.03 eV for predicting no change, but among the metal oxides alone it was hardly better than predicting no change. Barriers for electrons failed the same check (1.6 eV off, no better than no change), and oxynitrides, the interface's own dipole and the other properties are unchecked.", "properties": {"barrier for holes": {"bar": "missed, with an error in a change of 0.63 eV, where 0.5 was allowed and predicting no change gives 1.03", "least_change_taken_as_resolved": "0.65 eV"}}, "failed": {"barrier for electrons": "an error in a change of 1.63 eV, against a bar of 0.50 and 1.60 for predicting no change"}}, "known_limit": "Against 12 measured cases on GaN and SiC, ten of this method's conduction edges were within about 0.8 eV, as often high as low. MgO's was about 3 eV too low, and that of an oxide of Al and Ti 1.5 eV too high. So a change in the barrier for electrons between insulators was no better than predicting none.", "caveats": ["By our own rule, a cell is partly crystallised if its cations' strongest Bragg peak is over half a perfect crystal's. Glassy ones have 0.15 to 0.4 of it, and some lie between.", "The hybrid's gaps of these glasses can miss those of real films by about 2 eV either way. Silica's is 9.9 eV against a measured 8.9 (Afanas'ev and Stesmans, 2000), and MgO's barriers on GaN are 2.3 eV for holes and 0.1 for electrons, against a measured 1.2 and 2.8 (Supardan and colleagues, 2019)."], "against_photoemission": "This very pair wasn't compared. In the check's ZrO₂ on GaN, the insulator's conduction edge over the channel's valence edge is 0.32 eV below one group's measured value, and the barrier for holes is 0.75 eV above one group's measured value. This design may miss by another amount.", "quench_ps": 13.8, "partly_crystallised": false, "strongest_bragg_peak_of_the_cations": 0.46, "barriers_ev": {"electrons": 1.295, "holes": 1.171}, "r2scan_gap_at_one_k_point_ev": 2.274, "largest_force_left_ev_angstrom": 0.084, "structure_from_learned_potential": {"lattice_angstrom": [[9.567, 5.524, 0.0], [-9.567, 5.524, 0.0], [0.0, 0.0, 44.385]], "sites_fractional": [["Ga", 0.9981, 0.4998, 0.631], ["Ga", 0.165, 0.8341, 0.6318], ["Ga", 0.9989, 0.9994, 0.6337], ["Ga", 0.166, 0.3325, 0.632], ["Ga", 0.3299, 0.6647, 0.6325], ["Ga", 0.3331, 0.1651, 0.6324], ["Ga", 0.4995, 0.5016, 0.6293], ["Ga", 0.6609, 0.8313, 0.6353], ["Ga", 0.498, 0.9992, 0.6328], ["Ga", 0.6664, 0.3343, 0.6308], ["Ga", 0.8311, 0.6666, 0.6322], ["Ga", 0.8316, 0.1679, 0.6333], ["N", 0.1656, 0.6678, 0.6179], ["N", 0.333, 0.9994, 0.6178], ["N", 0.166, 0.1639, 0.6182], ["N", 0.3305, 0.4993, 0.6172], ["N", 0.4968, 0.8322, 0.6184], ["N", 0.4981, 0.3326, 0.6172], ["N", 0.6665, 0.6706, 0.6178], ["N", 0.8299, 0.9982, 0.6199], ["N", 0.665, 0.1654, 0.6182], ["N", 0.8321, 0.5014, 0.617], ["N", 0.9989, 0.8347, 0.6177], ["N", 0.9978, 0.3316, 0.6176], ["Ga", 0.1669, 0.6671, 0.5737], ["Ga", 0.3336, 1.0, 0.5738], ["Ga", 0.1665, 0.1658, 0.5741], ["Ga", 0.3324, 0.4998, 0.5734], ["Ga", 0.5, 0.8332, 0.5743], ["Ga", 0.4995, 0.3328, 0.5734], ["Ga", 0.6674, 0.6683, 0.5738], ["Ga", 0.8327, 0.9993, 0.5749], ["Ga", 0.6666, 0.1661, 0.5739], ["Ga", 0.8333, 0.5006, 0.5734], ["Ga", 1.0, 0.8339, 0.5739], ["Ga", 0.9995, 0.3327, 0.5737], ["N", 0.0, 0.5, 0.5592], ["N", 0.1667, 0.8333, 0.5592], ["N", 0.0, 0.0, 0.5592], ["N", 0.1667, 0.3333, 0.5592], ["N", 0.3333, 0.6667, 0.5592], ["N", 0.3333, 0.1667, 0.5592], ["N", 0.5, 0.5, 0.5592], ["N", 0.6667, 0.8333, 0.5592], ["N", 0.5, 0.0, 0.5592], ["N", 0.6667, 0.3333, 0.5592], ["N", 0.8333, 0.6667, 0.5592], ["N", 0.8333, 0.1667, 0.5592], ["Ga", 0.0, 0.5, 0.5151], ["Ga", 0.1667, 0.8333, 0.5151], ["Ga", 0.0, 0.0, 0.5151], ["Ga", 0.1667, 0.3333, 0.5151], ["Ga", 0.3333, 0.6667, 0.5151], ["Ga", 0.3333, 0.1667, 0.5151], ["Ga", 0.5, 0.5, 0.5151], ["Ga", 0.6667, 0.8333, 0.5151], ["Ga", 0.5, 0.0, 0.5151], ["Ga", 0.6667, 0.3333, 0.5151], ["Ga", 0.8333, 0.6667, 0.5151], ["Ga", 0.8333, 0.1667, 0.5151], ["N", 0.1667, 0.6667, 0.5007], ["N", 0.3333, 1.0, 0.5007], ["N", 0.1667, 0.1667, 0.5007], ["N", 0.3333, 0.5, 0.5007], ["N", 0.5, 0.8333, 0.5007], ["N", 0.5, 0.3333, 0.5007], ["N", 0.6667, 0.6667, 0.5007], ["N", 0.8333, 1.0, 0.5007], ["N", 0.6667, 0.1667, 0.5007], ["N", 0.8333, 0.5, 0.5007], ["N", 0.0, 0.8333, 0.5007], ["N", 1.0, 0.3333, 0.5007], ["Ga", 0.1667, 0.6667, 0.4566], ["Ga", 0.3333, 1.0, 0.4566], ["Ga", 0.1667, 0.1667, 0.4566], ["Ga", 0.3333, 0.5, 0.4566], ["Ga", 0.5, 0.8333, 0.4566], ["Ga", 0.5, 0.3333, 0.4566], ["Ga", 0.6667, 0.6667, 0.4566], ["Ga", 0.8333, 1.0, 0.4566], ["Ga", 0.6667, 0.1667, 0.4566], ["Ga", 0.8333, 0.5, 0.4566], ["Ga", 0.0, 0.8333, 0.4566], ["Ga", 1.0, 0.3333, 0.4566], ["N", 0.0, 0.5, 0.4422], ["N", 0.1667, 0.8333, 0.4422], ["N", 0.0, 0.0, 0.4422], ["N", 0.1667, 0.3333, 0.4422], ["N", 0.3333, 0.6667, 0.4422], ["N", 0.3333, 0.1667, 0.4422], ["N", 0.5, 0.5, 0.4422], ["N", 0.6667, 0.8333, 0.4422], ["N", 0.5, 0.0, 0.4422], ["N", 0.6667, 0.3333, 0.4422], ["N", 0.8333, 0.6667, 0.4422], ["N", 0.8333, 0.1667, 0.4422], ["Ga", 0.0, 0.5, 0.3981], ["Ga", 0.1667, 0.8333, 0.3981], ["Ga", 0.0, 0.0, 0.3981], ["Ga", 0.1667, 0.3333, 0.3981], ["Ga", 0.3333, 0.6667, 0.3981], ["Ga", 0.3333, 0.1667, 0.3981], ["Ga", 0.5, 0.5, 0.3981], ["Ga", 0.6667, 0.8333, 0.3981], ["Ga", 0.5, 0.0, 0.3981], ["Ga", 0.6667, 0.3333, 0.3981], ["Ga", 0.8333, 0.6667, 0.3981], ["Ga", 0.8333, 0.1667, 0.3981], ["N", 0.1667, 0.6667, 0.3837], ["N", 0.3333, 1.0, 0.3837], ["N", 0.1667, 0.1667, 0.3837], ["N", 0.3333, 0.5, 0.3837], ["N", 0.5, 0.8333, 0.3837], ["N", 0.5, 0.3333, 0.3837], ["N", 0.6667, 0.6667, 0.3837], ["N", 0.8333, 1.0, 0.3837], ["N", 0.6667, 0.1667, 0.3837], ["N", 0.8333, 0.5, 0.3837], ["N", 0.0, 0.8333, 0.3837], ["N", 1.0, 0.3333, 0.3837], ["H", 0.3333, 1.0, 0.3607], ["H", 0.1667, 0.1667, 0.3607], ["H", 0.3333, 0.5, 0.3607], ["H", 0.5, 0.8333, 0.3607], ["H", 0.6667, 0.6667, 0.3607], ["H", 0.6667, 0.1667, 0.3607], ["H", 0.8333, 0.5, 0.3607], ["H", 0.0, 0.8333, 0.3607], ["H", 1.0, 0.3333, 0.3607], ["Ga", 0.0034, 0.5008, 0.0011], ["Ga", 0.1707, 0.8347, 0.0031], ["Ga", 0.0071, 0.0029, 0.9996], ["Ga", 0.1719, 0.339, 0.0013], ["Ga", 0.3364, 0.6688, 0.9993], ["Ga", 0.3375, 0.171, 0.0005], ["Ga", 0.5067, 0.506, 0.9992], ["Ga", 0.6741, 0.8384, 0.9997], ["Ga", 0.5107, 0.0056, 0.9992], ["Ga", 0.6742, 0.3399, 0.9998], ["Ga", 0.8405, 0.6695, 0.9989], ["Ga", 0.8424, 0.1717, 0.0024], ["N", 0.1711, 0.6672, 0.0152], ["N", 0.3422, 0.0048, 0.014], ["N", 0.1701, 0.1699, 0.0147], ["N", 0.3408, 0.5055, 0.0142], ["N", 0.5051, 0.8364, 0.0136], ["N", 0.5055, 0.339, 0.0143], ["N", 0.6736, 0.6708, 0.0135], ["N", 0.8404, 0.0014, 0.0148], ["N", 0.672, 0.1716, 0.0142], ["N", 0.8377, 0.5048, 0.0152], ["N", 0.0032, 0.8358, 0.0147], ["N", 0.0067, 0.3376, 0.0159], ["Ga", 0.1673, 0.666, 0.0588], ["Ga", 0.3354, 0.0014, 0.0584], ["Ga", 0.1668, 0.1668, 0.0585], ["Ga", 0.3348, 0.501, 0.0583], ["Ga", 0.5006, 0.8337, 0.058], ["Ga", 0.501, 0.3346, 0.0582], ["Ga", 0.6677, 0.667, 0.0579], ["Ga", 0.8344, 0.9995, 0.0586], ["Ga", 0.6669, 0.1675, 0.0584], ["Ga", 0.8337, 0.5009, 0.0586], ["Ga", 0.9994, 0.8333, 0.0586], ["Ga", 0.0011, 0.3341, 0.0592], ["N", 0.0, 0.5, 0.0729], ["N", 0.1667, 0.8333, 0.0729], ["N", 0.0, 0.0, 0.0729], ["N", 0.1667, 0.3333, 0.0729], ["N", 0.3333, 0.6667, 0.0729], ["N", 0.3333, 0.1667, 0.0729], ["N", 0.5, 0.5, 0.0729], ["N", 0.6667, 0.8333, 0.0729], ["N", 0.5, 0.0, 0.0729], ["N", 0.6667, 0.3333, 0.0729], ["N", 0.8333, 0.6667, 0.0729], ["N", 0.8333, 0.1667, 0.0729], ["Ga", 0.0, 0.5, 0.117], ["Ga", 0.1667, 0.8333, 0.117], ["Ga", 0.0, 0.0, 0.117], ["Ga", 0.1667, 0.3333, 0.117], ["Ga", 0.3333, 0.6667, 0.117], ["Ga", 0.3333, 0.1667, 0.117], ["Ga", 0.5, 0.5, 0.117], ["Ga", 0.6667, 0.8333, 0.117], ["Ga", 0.5, 0.0, 0.117], ["Ga", 0.6667, 0.3333, 0.117], ["Ga", 0.8333, 0.6667, 0.117], ["Ga", 0.8333, 0.1667, 0.117], ["N", 0.1667, 0.6667, 0.1315], ["N", 0.3333, 1.0, 0.1315], ["N", 0.1667, 0.1667, 0.1315], ["N", 0.3333, 0.5, 0.1315], ["N", 0.5, 0.8333, 0.1315], ["N", 0.5, 0.3333, 0.1315], ["N", 0.6667, 0.6667, 0.1315], ["N", 0.8333, 1.0, 0.1315], ["N", 0.6667, 0.1667, 0.1315], ["N", 0.8333, 0.5, 0.1315], ["N", 0.0, 0.8333, 0.1315], ["N", 1.0, 0.3333, 0.1315], ["Ga", 0.1667, 0.6667, 0.1755], ["Ga", 0.3333, 1.0, 0.1755], ["Ga", 0.1667, 0.1667, 0.1755], ["Ga", 0.3333, 0.5, 0.1755], ["Ga", 0.5, 0.8333, 0.1755], ["Ga", 0.5, 0.3333, 0.1755], ["Ga", 0.6667, 0.6667, 0.1755], ["Ga", 0.8333, 1.0, 0.1755], ["Ga", 0.6667, 0.1667, 0.1755], ["Ga", 0.8333, 0.5, 0.1755], ["Ga", 0.0, 0.8333, 0.1755], ["Ga", 1.0, 0.3333, 0.1755], ["N", 0.0, 0.5, 0.19], ["N", 0.1667, 0.8333, 0.19], ["N", 0.0, 0.0, 0.19], ["N", 0.1667, 0.3333, 0.19], ["N", 0.3333, 0.6667, 0.19], ["N", 0.3333, 0.1667, 0.19], ["N", 0.5, 0.5, 0.19], ["N", 0.6667, 0.8333, 0.19], ["N", 0.5, 0.0, 0.19], ["N", 0.6667, 0.3333, 0.19], ["N", 0.8333, 0.6667, 0.19], ["N", 0.8333, 0.1667, 0.19], ["Ga", 0.0, 0.5, 0.2341], ["Ga", 0.1667, 0.8333, 0.2341], ["Ga", 0.0, 0.0, 0.2341], ["Ga", 0.1667, 0.3333, 0.2341], ["Ga", 0.3333, 0.6667, 0.2341], ["Ga", 0.3333, 0.1667, 0.2341], ["Ga", 0.5, 0.5, 0.2341], ["Ga", 0.6667, 0.8333, 0.2341], ["Ga", 0.5, 0.0, 0.2341], ["Ga", 0.6667, 0.3333, 0.2341], ["Ga", 0.8333, 0.6667, 0.2341], ["Ga", 0.8333, 0.1667, 0.2341], ["N", 0.1667, 0.6667, 0.2485], ["N", 0.3333, 1.0, 0.2485], ["N", 0.1667, 0.1667, 0.2485], ["N", 0.3333, 0.5, 0.2485], ["N", 0.5, 0.8333, 0.2485], ["N", 0.5, 0.3333, 0.2485], ["N", 0.6667, 0.6667, 0.2485], ["N", 0.8333, 1.0, 0.2485], ["N", 0.6667, 0.1667, 0.2485], ["N", 0.8333, 0.5, 0.2485], ["N", 0.0, 0.8333, 0.2485], ["N", 1.0, 0.3333, 0.2485], ["H", 0.3333, 1.0, 0.2715], ["H", 0.1667, 0.1667, 0.2715], ["H", 0.3333, 0.5, 0.2715], ["H", 0.5, 0.8333, 0.2715], ["H", 0.6667, 0.6667, 0.2715], ["H", 0.6667, 0.1667, 0.2715], ["H", 0.8333, 0.5, 0.2715], ["H", 0.0, 0.8333, 0.2715], ["H", 1.0, 0.3333, 0.2715], ["Zr", 0.991, 0.8256, 0.6984], ["O", 0.0134, 0.3671, 0.7211], ["O", 0.0897, 0.4229, 0.8446], ["O", 0.672, 0.4073, 0.7261], ["Zr", 0.3382, 0.8515, 0.9365], ["O", 0.3609, 0.1652, 0.6742], ["Zr", 0.1522, 0.6158, 0.8767], ["Zr", 0.9496, 0.2886, 0.8773], ["Zr", 0.5929, 0.2308, 0.7592], ["O", 0.2995, 0.2457, 0.8477], ["O", 0.3307, 0.6741, 0.9573], ["O", 0.4011, 0.1562, 0.7901], ["O", 0.8252, 0.1685, 0.6761], ["O", 0.714, 0.1992, 0.7267], ["O", 0.1342, 0.5218, 0.7877], ["O", 0.6774, 0.4642, 0.8412], ["Zr", 0.833, 0.3855, 0.7026], ["O", 0.8108, 0.2968, 0.8413], ["O", 0.7763, 0.9522, 0.7899], ["O", 0.8508, 0.1607, 0.9621], ["O", 0.0437, 0.0087, 0.9574], ["O", 0.1665, 0.9827, 0.7258], ["O", 0.9157, 0.6488, 0.7971], ["O", 0.5593, 0.825, 0.7341], ["O", 0.8967, 0.7929, 0.74], ["O", 0.3426, 0.1954, 0.9597], ["Zr", 0.9464, 0.4572, 0.8098], ["O", 0.4156, 0.6632, 0.7864], ["Zr", 0.4662, 0.326, 0.8203], ["O", 0.9438, 0.8334, 0.8417], ["O", 0.3544, 0.773, 0.8976], ["O", 0.7969, 0.4005, 0.7762], ["O", 0.5701, 0.9546, 0.842], ["Zr", 0.4765, 0.6363, 0.7004], ["Zr", 0.7737, 0.0998, 0.8131], ["O", 0.3171, 0.3246, 0.9125], ["Zr", 0.7963, 0.5773, 0.7548], ["O", 0.5098, 0.1912, 0.846], ["Zr", 0.3322, 0.9892, 0.704], ["O", 0.1002, 0.0332, 0.8939], ["O", 0.9748, 0.4841, 0.9609], ["Sc", 0.3222, 0.517, 0.928], ["O", 0.9358, 0.2634, 0.7921], ["Sc", 0.4415, 0.0123, 0.8185], ["O", 0.8685, 0.7994, 0.9062], ["O", 0.6865, 0.4802, 0.9072], ["O", 0.6935, 0.775, 0.8524], ["Sc", 0.0902, 0.3465, 0.7613], ["O", 0.3133, 0.5909, 0.7325], ["O", 0.2354, 0.7753, 0.7238], ["Zr", 0.367, 0.7834, 0.7561], ["Sc", 0.1549, 0.5844, 0.704], ["Zr", 0.106, 0.828, 0.8137], ["O", 0.5041, 0.6366, 0.9038], ["Zr", 0.8751, 0.5232, 0.9312], ["O", 0.3186, 0.6393, 0.6742], ["Zr", 0.6797, 0.7085, 0.9281], ["O", 0.2712, 0.967, 0.9129], ["O", 0.1493, 0.3054, 0.6725], ["O", 0.9067, 0.4482, 0.8895], ["O", 0.1822, 0.3527, 0.9596], ["O", 0.6984, 0.6791, 0.7845], ["Zr", 0.2806, 0.5106, 0.8169], ["O", 0.9397, 0.58, 0.7244], ["Zr", 0.5251, 0.789, 0.8682], ["Zr", 0.7507, 0.663, 0.826], ["O", 0.6215, 0.8216, 0.6769], ["Zr", 0.6813, 0.3278, 0.8745], ["O", 0.6884, 0.8486, 0.9578], ["O", 0.2585, 0.9486, 0.8458], ["O", 0.674, 0.361, 0.9586], ["O", 0.2734, 0.3592, 0.7836], ["O", 0.5192, 0.5259, 0.956], ["Zr", 0.3107, 0.1081, 0.875], ["O", 0.418, 0.1857, 0.7309], ["O", 0.149, 0.4573, 0.9016], ["O", 0.1132, 0.981, 0.7885], ["O", 0.9538, 0.1498, 0.909], ["O", 0.8458, 0.6874, 0.673], ["O", 0.7004, 0.902, 0.9003], ["O", 0.6154, 0.1094, 0.7914], ["O", 0.8226, 0.0125, 0.7228], ["Zr", 0.0649, 0.8692, 0.9267], ["O", 0.2909, 0.8471, 0.7927], ["Zr", 0.4983, 0.3455, 0.6972], ["O", 0.1743, 0.8325, 0.962], ["Zr", 0.5015, 0.3393, 0.9345], ["O", 0.4942, 0.9973, 0.6753], ["O", 0.6296, 0.6421, 0.7327], ["Zr", 0.0033, 0.1784, 0.6994], ["O", 0.8524, 0.6788, 0.956], ["O", 0.4082, 0.4233, 0.7251], ["O", 0.9956, 0.9972, 0.6768], ["O", 0.736, 0.1912, 0.8988], ["O", 0.0632, 0.642, 0.8395], ["Zr", 0.1326, 0.1925, 0.9319], ["Zr", 0.8906, 0.9402, 0.8726], ["O", 0.6711, 0.3462, 0.6724], ["Zr", 0.4779, 0.5276, 0.7661], ["O", 0.9954, 0.4963, 0.6722], ["Zr", 0.726, 0.0563, 0.9306], ["O", 0.5032, 0.5049, 0.6712], ["O", 0.569, 0.4099, 0.7771], ["O", 0.4954, 0.2169, 0.9002], ["O", 0.336, 0.6521, 0.8502], ["O", 0.5272, 0.995, 0.9551], ["O", 0.0992, 0.1867, 0.7401], ["O", 0.8891, 0.1028, 0.8514], ["Zr", 0.2285, 0.1247, 0.7593], ["O", 0.4726, 0.9908, 0.7365], ["Zr", 0.753, 0.8504, 0.7516], ["Zr", 0.6429, 0.0067, 0.7059], ["O", 0.4769, 0.5169, 0.8209], ["O", 0.1651, 0.8503, 0.6739], ["O", 0.0659, 0.6925, 0.9111]]}, "structure_after_r2scan": {"lattice_angstrom": [[9.567, 5.524, 0.0], [-9.567, 5.524, 0.0], [0.0, 0.0, 44.385]], "sites_fractional": [["Ga", 0.9954, 0.4975, 0.6312], ["Ga", 0.1623, 0.8323, 0.6317], ["Ga", 0.9963, 0.9967, 0.6338], ["Ga", 0.1625, 0.3293, 0.6319], ["Ga", 0.3273, 0.662, 0.6324], ["Ga", 0.3309, 0.1627, 0.6321], ["Ga", 0.4972, 0.4994, 0.6294], ["Ga", 0.6583, 0.829, 0.6351], ["Ga", 0.4953, 0.9967, 0.6326], ["Ga", 0.6643, 0.3326, 0.6308], ["Ga", 0.8291, 0.6649, 0.6317], ["Ga", 0.8289, 0.1655, 0.6332], ["N", 0.1631, 0.6657, 0.618], ["N", 0.3308, 0.9971, 0.6176], ["N", 0.1637, 0.1614, 0.6182], ["N", 0.3279, 0.4965, 0.6172], ["N", 0.4944, 0.8299, 0.6183], ["N", 0.4963, 0.3309, 0.6172], ["N", 0.6639, 0.6684, 0.6177], ["N", 0.8279, 0.9963, 0.6198], ["N", 0.6626, 0.1635, 0.6181], ["N", 0.8301, 0.4995, 0.6169], ["N", 0.9969, 0.8332, 0.6175], ["N", 0.9952, 0.3298, 0.6175], ["Ga", 0.1665, 0.6668, 0.5739], ["Ga", 0.3333, 0.9997, 0.5738], ["Ga", 0.1662, 0.1656, 0.5741], ["Ga", 0.3321, 0.4995, 0.5735], ["Ga", 0.4996, 0.8329, 0.5743], ["Ga", 0.4994, 0.3327, 0.5734], ["Ga", 0.667, 0.6681, 0.5738], ["Ga", 0.8324, 0.9991, 0.5749], ["Ga", 0.6664, 0.1659, 0.5739], ["Ga", 0.8332, 0.5004, 0.5734], ["Ga", 0.9998, 0.8339, 0.5738], ["Ga", 0.9992, 0.3326, 0.5738], ["N", 0.0, 0.5, 0.5592], ["N", 0.1667, 0.8333, 0.5592], ["N", 0.0, 0.0, 0.5592], ["N", 0.1667, 0.3333, 0.5592], ["N", 0.3333, 0.6667, 0.5592], ["N", 0.3333, 0.1667, 0.5592], ["N", 0.5, 0.5, 0.5592], ["N", 0.6667, 0.8333, 0.5592], ["N", 0.5, 0.0, 0.5592], ["N", 0.6667, 0.3333, 0.5592], ["N", 0.8333, 0.6667, 0.5592], ["N", 0.8333, 0.1667, 0.5592], ["Ga", 0.0, 0.5, 0.5151], ["Ga", 0.1667, 0.8333, 0.5151], ["Ga", 0.0, 0.0, 0.5151], ["Ga", 0.1667, 0.3333, 0.5151], ["Ga", 0.3333, 0.6667, 0.5151], ["Ga", 0.3333, 0.1667, 0.5151], ["Ga", 0.5, 0.5, 0.5151], ["Ga", 0.6667, 0.8333, 0.5151], ["Ga", 0.5, 0.0, 0.5151], ["Ga", 0.6667, 0.3333, 0.5151], ["Ga", 0.8333, 0.6667, 0.5151], ["Ga", 0.8333, 0.1667, 0.5151], ["N", 0.1667, 0.6667, 0.5007], ["N", 0.3333, 1.0, 0.5007], ["N", 0.1667, 0.1667, 0.5007], ["N", 0.3333, 0.5, 0.5007], ["N", 0.5, 0.8333, 0.5007], ["N", 0.5, 0.3333, 0.5007], ["N", 0.6667, 0.6667, 0.5007], ["N", 0.8333, 1.0, 0.5007], ["N", 0.6667, 0.1667, 0.5007], ["N", 0.8333, 0.5, 0.5007], ["N", 0.0, 0.8333, 0.5007], ["N", 1.0, 0.3333, 0.5007], ["Ga", 0.1667, 0.6667, 0.4566], ["Ga", 0.3333, 1.0, 0.4566], ["Ga", 0.1667, 0.1667, 0.4566], ["Ga", 0.3333, 0.5, 0.4566], ["Ga", 0.5, 0.8333, 0.4566], ["Ga", 0.5, 0.3333, 0.4566], ["Ga", 0.6667, 0.6667, 0.4566], ["Ga", 0.8333, 1.0, 0.4566], ["Ga", 0.6667, 0.1667, 0.4566], ["Ga", 0.8333, 0.5, 0.4566], ["Ga", 0.0, 0.8333, 0.4566], ["Ga", 1.0, 0.3333, 0.4566], ["N", 0.0, 0.5, 0.4422], ["N", 0.1667, 0.8333, 0.4422], ["N", 0.0, 0.0, 0.4422], ["N", 0.1667, 0.3333, 0.4422], ["N", 0.3333, 0.6667, 0.4422], ["N", 0.3333, 0.1667, 0.4422], ["N", 0.5, 0.5, 0.4422], ["N", 0.6667, 0.8333, 0.4422], ["N", 0.5, 0.0, 0.4422], ["N", 0.6667, 0.3333, 0.4422], ["N", 0.8333, 0.6667, 0.4422], ["N", 0.8333, 0.1667, 0.4422], ["Ga", 0.0, 0.5, 0.3981], ["Ga", 0.1667, 0.8333, 0.3981], ["Ga", 0.0, 0.0, 0.3981], ["Ga", 0.1667, 0.3333, 0.3981], ["Ga", 0.3333, 0.6667, 0.3981], ["Ga", 0.3333, 0.1667, 0.3981], ["Ga", 0.5, 0.5, 0.3981], ["Ga", 0.6667, 0.8333, 0.3981], ["Ga", 0.5, 0.0, 0.3981], ["Ga", 0.6667, 0.3333, 0.3981], ["Ga", 0.8333, 0.6667, 0.3981], ["Ga", 0.8333, 0.1667, 0.3981], ["N", 0.1667, 0.6667, 0.3837], ["N", 0.3333, 1.0, 0.3837], ["N", 0.1667, 0.1667, 0.3837], ["N", 0.3333, 0.5, 0.3837], ["N", 0.5, 0.8333, 0.3837], ["N", 0.5, 0.3333, 0.3837], ["N", 0.6667, 0.6667, 0.3837], ["N", 0.8333, 1.0, 0.3837], ["N", 0.6667, 0.1667, 0.3837], ["N", 0.8333, 0.5, 0.3837], ["N", 0.0, 0.8333, 0.3837], ["N", 1.0, 0.3333, 0.3837], ["H", 0.3333, 1.0, 0.3607], ["H", 0.1667, 0.1667, 0.3607], ["H", 0.3333, 0.5, 0.3607], ["H", 0.5, 0.8333, 0.3607], ["H", 0.6667, 0.6667, 0.3607], ["H", 0.6667, 0.1667, 0.3607], ["H", 0.8333, 0.5, 0.3607], ["H", 0.0, 0.8333, 0.3607], ["H", 1.0, 0.3333, 0.3607], ["Ga", 0.0012, 0.4993, 0.0005], ["Ga", 0.1682, 0.8331, 0.0028], ["Ga", 0.0058, 0.0022, 0.9994], ["Ga", 0.1703, 0.3378, 0.0011], ["Ga", 0.3344, 0.6674, 0.9992], ["Ga", 0.3366, 0.1693, 0.0008], ["Ga", 0.5045, 0.5046, 0.9991], ["Ga", 0.6722, 0.837, 0.9995], ["Ga", 0.5081, 0.0037, 0.999], ["Ga", 0.6718, 0.3386, 0.9994], ["Ga", 0.8383, 0.6685, 0.9986], ["Ga", 0.8409, 0.1701, 0.0014], ["N", 0.1689, 0.6658, 0.015], ["N", 0.3402, 0.0021, 0.014], ["N", 0.169, 0.169, 0.0146], ["N", 0.3389, 0.5044, 0.0141], ["N", 0.5035, 0.8353, 0.0135], ["N", 0.5044, 0.3385, 0.0144], ["N", 0.6717, 0.6696, 0.0134], ["N", 0.8389, 0.0005, 0.0145], ["N", 0.6708, 0.1701, 0.0136], ["N", 0.836, 0.5038, 0.0148], ["N", 0.0016, 0.8351, 0.0144], ["N", 0.0046, 0.3361, 0.0156], ["Ga", 0.1669, 0.6657, 0.0587], ["Ga", 0.3351, 0.0008, 0.0584], ["Ga", 0.1665, 0.1667, 0.0585], ["Ga", 0.3345, 0.5009, 0.0582], ["Ga", 0.5004, 0.8335, 0.0579], ["Ga", 0.501, 0.3347, 0.0582], ["Ga", 0.6675, 0.6669, 0.0578], ["Ga", 0.8343, 0.9997, 0.0584], ["Ga", 0.6668, 0.1673, 0.0581], ["Ga", 0.8335, 0.5008, 0.0584], ["Ga", 0.9992, 0.8333, 0.0585], ["Ga", 0.0007, 0.334, 0.059], ["N", 0.0, 0.5, 0.0729], ["N", 0.1667, 0.8333, 0.0729], ["N", 0.0, 0.0, 0.0729], ["N", 0.1667, 0.3333, 0.0729], ["N", 0.3333, 0.6667, 0.0729], ["N", 0.3333, 0.1667, 0.0729], ["N", 0.5, 0.5, 0.0729], ["N", 0.6667, 0.8333, 0.0729], ["N", 0.5, 0.0, 0.0729], ["N", 0.6667, 0.3333, 0.0729], ["N", 0.8333, 0.6667, 0.0729], ["N", 0.8333, 0.1667, 0.0729], ["Ga", 0.0, 0.5, 0.117], ["Ga", 0.1667, 0.8333, 0.117], ["Ga", 0.0, 0.0, 0.117], ["Ga", 0.1667, 0.3333, 0.117], ["Ga", 0.3333, 0.6667, 0.117], ["Ga", 0.3333, 0.1667, 0.117], ["Ga", 0.5, 0.5, 0.117], ["Ga", 0.6667, 0.8333, 0.117], ["Ga", 0.5, 0.0, 0.117], ["Ga", 0.6667, 0.3333, 0.117], ["Ga", 0.8333, 0.6667, 0.117], ["Ga", 0.8333, 0.1667, 0.117], ["N", 0.1667, 0.6667, 0.1315], ["N", 0.3333, 1.0, 0.1315], ["N", 0.1667, 0.1667, 0.1315], ["N", 0.3333, 0.5, 0.1315], ["N", 0.5, 0.8333, 0.1315], ["N", 0.5, 0.3333, 0.1315], ["N", 0.6667, 0.6667, 0.1315], ["N", 0.8333, 1.0, 0.1315], ["N", 0.6667, 0.1667, 0.1315], ["N", 0.8333, 0.5, 0.1315], ["N", 0.0, 0.8333, 0.1315], ["N", 1.0, 0.3333, 0.1315], ["Ga", 0.1667, 0.6667, 0.1755], ["Ga", 0.3333, 1.0, 0.1755], ["Ga", 0.1667, 0.1667, 0.1755], ["Ga", 0.3333, 0.5, 0.1755], ["Ga", 0.5, 0.8333, 0.1755], ["Ga", 0.5, 0.3333, 0.1755], ["Ga", 0.6667, 0.6667, 0.1755], ["Ga", 0.8333, 1.0, 0.1755], ["Ga", 0.6667, 0.1667, 0.1755], ["Ga", 0.8333, 0.5, 0.1755], ["Ga", 0.0, 0.8333, 0.1755], ["Ga", 1.0, 0.3333, 0.1755], ["N", 0.0, 0.5, 0.19], ["N", 0.1667, 0.8333, 0.19], ["N", 0.0, 0.0, 0.19], ["N", 0.1667, 0.3333, 0.19], ["N", 0.3333, 0.6667, 0.19], ["N", 0.3333, 0.1667, 0.19], ["N", 0.5, 0.5, 0.19], ["N", 0.6667, 0.8333, 0.19], ["N", 0.5, 0.0, 0.19], ["N", 0.6667, 0.3333, 0.19], ["N", 0.8333, 0.6667, 0.19], ["N", 0.8333, 0.1667, 0.19], ["Ga", 0.0, 0.5, 0.2341], ["Ga", 0.1667, 0.8333, 0.2341], ["Ga", 0.0, 0.0, 0.2341], ["Ga", 0.1667, 0.3333, 0.2341], ["Ga", 0.3333, 0.6667, 0.2341], ["Ga", 0.3333, 0.1667, 0.2341], ["Ga", 0.5, 0.5, 0.2341], ["Ga", 0.6667, 0.8333, 0.2341], ["Ga", 0.5, 0.0, 0.2341], ["Ga", 0.6667, 0.3333, 0.2341], ["Ga", 0.8333, 0.6667, 0.2341], ["Ga", 0.8333, 0.1667, 0.2341], ["N", 0.1667, 0.6667, 0.2485], ["N", 0.3333, 1.0, 0.2485], ["N", 0.1667, 0.1667, 0.2485], ["N", 0.3333, 0.5, 0.2485], ["N", 0.5, 0.8333, 0.2485], ["N", 0.5, 0.3333, 0.2485], ["N", 0.6667, 0.6667, 0.2485], ["N", 0.8333, 1.0, 0.2485], ["N", 0.6667, 0.1667, 0.2485], ["N", 0.8333, 0.5, 0.2485], ["N", 0.0, 0.8333, 0.2485], ["N", 1.0, 0.3333, 0.2485], ["H", 0.3333, 1.0, 0.2715], ["H", 0.1667, 0.1667, 0.2715], ["H", 0.3333, 0.5, 0.2715], ["H", 0.5, 0.8333, 0.2715], ["H", 0.6667, 0.6667, 0.2715], ["H", 0.6667, 0.1667, 0.2715], ["H", 0.8333, 0.5, 0.2715], ["H", 0.0, 0.8333, 0.2715], ["H", 1.0, 0.3333, 0.2715], ["Zr", 0.9832, 0.8173, 0.6989], ["O", 0.0044, 0.3623, 0.7213], ["O", 0.0758, 0.4141, 0.844], ["O", 0.6632, 0.4027, 0.726], ["Zr", 0.3301, 0.8472, 0.9365], ["O", 0.3561, 0.161, 0.6737], ["Zr", 0.1372, 0.6051, 0.877], ["Zr", 0.9353, 0.2798, 0.8765], ["Zr", 0.5825, 0.2244, 0.7593], ["O", 0.2864, 0.2383, 0.8472], ["O", 0.326, 0.6708, 0.9573], ["O", 0.3884, 0.1495, 0.79], ["O", 0.8176, 0.1608, 0.6758], ["O", 0.7026, 0.1937, 0.7261], ["O", 0.1199, 0.5123, 0.7873], ["O", 0.6637, 0.4566, 0.8411], ["Zr", 0.8249, 0.3819, 0.7031], ["O", 0.7966, 0.2889, 0.8411], ["O", 0.7613, 0.9446, 0.7898], ["O", 0.8522, 0.1572, 0.961], ["O", 0.0382, 0.008, 0.957], ["O", 0.1589, 0.976, 0.7256], ["O", 0.902, 0.6392, 0.7973], ["O", 0.55, 0.8191, 0.7335], ["O", 0.8849, 0.7864, 0.7398], ["O", 0.3465, 0.1886, 0.9603], ["Zr", 0.9337, 0.4497, 0.8097], ["O", 0.4022, 0.6558, 0.7862], ["Zr", 0.4536, 0.3192, 0.8204], ["O", 0.9291, 0.8262, 0.8411], ["O", 0.3383, 0.7588, 0.8983], ["O", 0.7848, 0.3924, 0.7757], ["O", 0.5538, 0.9447, 0.8418], ["Zr", 0.4692, 0.6314, 0.7003], ["Zr", 0.7584, 0.0912, 0.8131], ["O", 0.3043, 0.3139, 0.9129], ["Zr", 0.7846, 0.571, 0.7552], ["O", 0.4963, 0.1837, 0.8459], ["Zr", 0.325, 0.9842, 0.7037], ["O", 0.0879, 0.0264, 0.8938], ["O", 0.9724, 0.4831, 0.9603], ["Sc", 0.311, 0.5116, 0.9278], ["O", 0.9191, 0.2542, 0.7918], ["Sc", 0.4264, 0.0048, 0.8185], ["O", 0.857, 0.7935, 0.9059], ["O", 0.6763, 0.475, 0.9069], ["O", 0.6798, 0.7689, 0.8522], ["Sc", 0.0754, 0.3357, 0.7617], ["O", 0.3074, 0.5858, 0.7323], ["O", 0.227, 0.7673, 0.723], ["Zr", 0.3564, 0.778, 0.7559], ["Sc", 0.1475, 0.5747, 0.704], ["Zr", 0.0916, 0.8203, 0.814], ["O", 0.4934, 0.6264, 0.9036], ["Zr", 0.864, 0.5155, 0.9314], ["O", 0.3114, 0.6326, 0.6739], ["Zr", 0.6694, 0.7016, 0.928], ["O", 0.2604, 0.9568, 0.9118], ["O", 0.1376, 0.2989, 0.6722], ["O", 0.8951, 0.4405, 0.8895], ["O", 0.1768, 0.3492, 0.9595], ["O", 0.6869, 0.6726, 0.7844], ["Zr", 0.2685, 0.5048, 0.8168], ["O", 0.9293, 0.5769, 0.7243], ["Zr", 0.5112, 0.781, 0.8682], ["Zr", 0.7358, 0.6554, 0.8261], ["O", 0.6146, 0.8162, 0.6764], ["Zr", 0.6685, 0.3208, 0.8743], ["O", 0.6823, 0.8443, 0.9576], ["O", 0.2439, 0.9447, 0.8454], ["O", 0.6704, 0.3586, 0.9581], ["O", 0.2613, 0.353, 0.7833], ["O", 0.5122, 0.5211, 0.956], ["Zr", 0.2982, 0.1033, 0.8752], ["O", 0.4092, 0.1798, 0.7305], ["O", 0.1359, 0.4433, 0.9012], ["O", 0.0997, 0.9716, 0.7879], ["O", 0.9373, 0.1377, 0.9074], ["O", 0.8415, 0.6847, 0.6723], ["O", 0.6859, 0.8945, 0.9001], ["O", 0.6001, 0.1, 0.7913], ["O", 0.8126, 0.0057, 0.7227], ["Zr", 0.0547, 0.8632, 0.9263], ["O", 0.2772, 0.8402, 0.7922], ["Zr", 0.4914, 0.3405, 0.6972], ["O", 0.167, 0.8281, 0.9616], ["Zr", 0.4922, 0.3337, 0.9344], ["O", 0.4874, 0.9923, 0.6749], ["O", 0.6194, 0.6354, 0.7327], ["Zr", 0.9941, 0.1689, 0.6992], ["O", 0.8463, 0.6756, 0.9557], ["O", 0.3987, 0.4177, 0.7244], ["O", 0.989, 0.9915, 0.6767], ["O", 0.7225, 0.182, 0.8986], ["O", 0.0526, 0.6344, 0.8395], ["Zr", 0.1144, 0.1881, 0.9313], ["Zr", 0.877, 0.9335, 0.8724], ["O", 0.666, 0.343, 0.6722], ["Zr", 0.464, 0.5195, 0.7659], ["O", 0.9876, 0.4918, 0.6723], ["Zr", 0.7177, 0.0501, 0.9305], ["O", 0.4973, 0.5002, 0.6711], ["O", 0.5557, 0.4023, 0.7768], ["O", 0.4841, 0.2121, 0.9], ["O", 0.3219, 0.6451, 0.85], ["O", 0.5208, 0.9909, 0.9547], ["O", 0.0896, 0.1798, 0.7399], ["O", 0.8776, 0.0954, 0.8504], ["Zr", 0.2176, 0.1163, 0.7592], ["O", 0.4623, 0.984, 0.7362], ["Zr", 0.7409, 0.8428, 0.7517], ["Zr", 0.6347, 0.0014, 0.7058], ["O", 0.4651, 0.511, 0.8205], ["O", 0.1593, 0.8484, 0.6735], ["O", 0.0515, 0.6859, 0.9105]]}, "definitions": "The barrier for holes is the channel's valence edge less the insulator's, and that for electrons is the insulator's conduction edge less the channel's. By our own rule, the glass's valence edge passes over one filled level for every 20 anions, which in oxides usually puts it 0.2 to 0.7 eV under the highest, and with nitrogen can put it further. Its conduction edge passes over up to as many empty levels that are spread over fewer than ten atoms.", "run_times": ["r²SCAN and HSE06 on the channel's crystal (4 atoms): 11 s on 16 vCPUs (Intel Xeon).", "melt, quench and vibrations of the glass with PET-MAD, 6 runs (103 atoms): 1,187 to 2,094 s each on 4 vCPUs (AMD EPYC, Intel Xeon).", "r²SCAN relaxation of the glass in the DFT code, 6 runs (103 atoms): 127 to 1,680 s each on 16 vCPUs (AMD EPYC, Intel Xeon).", "levels of the glass in the DFT code, once with HSE06 and twice with dielectric-dependent PBE0, 6 runs (103 atoms): 206 to 635 s each on 16 vCPUs (AMD EPYC, Intel Xeon).", "melt and quench of the insulator on the channel with PET-MAD, 10 runs (283 atoms): 643 to 2,051 s each on 16 vCPUs (AMD EPYC, Intel Xeon).", "r²SCAN relaxation of the stack in the DFT code, 10 runs (373 atoms): 354 to 1,559 s each on 16 vCPUs (AMD EPYC, Intel Xeon)."]}